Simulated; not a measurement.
{"formula": "Lu7YO12", "space_group": "I2_12_12_1", "property": "piezoelectric response", "method": {"name": "r²SCAN, from the Berry phases and stresses of strained cells, the Born charges and the vibrations at Γ, at 0 K", "program": "dft", "known_error": "In our tests of r²SCAN on three crystals like wurtzite, d₃₃ was 2 to 20% from the measured one, and a soft crystal's coefficients, or those whose electrons' and atoms' parts largely cancel, can be much further off."}, "notes": ["The coefficients are the independent ones of one domain, in Voigt's notation, with x along a and y in the plane of a and b. e is for a held strain, and d for a free crystal. Both change sign in the inverted crystal.", "The remaining notes are on the crystal's structure and ground state.", "The gap in r²SCAN is typically 20 to 30% too narrow, by our tests."], "caution": "Some of these results are doubtful; see the notes after them.", "structure": {"cell": {"a": 10.386, "b": 10.392, "c": 10.393}, "sites": [["Lu", "4a", 0.2159, 0, 0.25], ["Lu", "4a", 0.718, 0, 0.25], ["Lu", "4b", 0.25, 0.2831, 0], ["Lu", "4b", 0.25, 0.7843, 0], ["Lu", "4c", 0, 0.25, 0.2169], ["Lu", "8d", 0.0008, 0.4998, 0.4985], ["Y", "4c", 0, 0.25, 0.7176], ["O", "8d", 0.0972, 0.1418, 0.3698], ["O", "8d", 0.0993, 0.3604, 0.8722], ["O", "8d", 0.1296, 0.4019, 0.1426], ["O", "8d", 0.1312, 0.0945, 0.6393], ["O", "8d", 0.1413, 0.1302, 0.0976], ["O", "8d", 0.1431, 0.3704, 0.5971]], "relaxed_in": "r²SCAN", "starting_structure": "a guess, made by putting other elements into another crystal's structure, and relaxing or resizing it with learned potentials"}, "values": {"largest_longitudinal_e_C_per_m2": 0.02, "largest_longitudinal_d_pC_per_N": 0.1, "largest_shear_d_pC_per_N": 0.4, "size_of_hydrostatic_d_pC_per_N": 0.0, "largest_longitudinal_g_mV_m_per_N": 1.2, "largest_thickness_coupling_k2_percent": 0.0, "largest_shear_thickness_coupling_k2_percent": 0.0, "largest_clamped_film_e31f_C_per_m2": 0.03, "largest_harvesting_figure_GPa": 0.01, "e_C_per_m2": {"e14": 0.03, "e25": 0.01, "e36": 0.01}, "d_pC_per_N": {"d14": 0.4, "d25": 0.2, "d36": 0.1}, "elastic_constants_GPa": {"C11": 245, "C12": 120, "C13": 120, "C22": 244, "C23": 120, "C33": 246, "C44": 81.3, "C55": 82.0, "C66": 82.6}}, "ground_state": {"method": "r²SCAN", "program": "dft", "energy_above_hull_meV_per_atom": 2, "magnetic_order": "none"}, "notes_on_the_results": {"notes": ["The longitudinal e is largest in size along (x, y, z) = (0.58, 0.58, 0.58), at +0.02 C/m². Of that, −0.01 comes from the electrons with the atoms held, and +0.03 from the atoms' shifts.", "A plate's most nearly longitudinal thickness vibration has a coupling k² of under 0.1%, however the plate is cut. A shear thickness vibration's k² is under 0.1% in any cut.", "In a film that its substrate holds in the plane, the transverse coefficient e₃₁,f, which is the charge on its faces for a stretch in the plane, is up to 0.03 C/m² in size, with the film's normal along a. The harvesting figure e₃₁,f²/ε is under 0.1 GPa.", "In size, the largest longitudinal d is 0.1 pC/N, along (x, y, z) = (0.58, 0.58, 0.58). The largest voltage coefficient g of a plate with electrodes on its faces, which is d over the free crystal's permittivity, both along its normal, is 1.2 mV m/N, along (x, y, z) = (0.58, 0.58, 0.58). The largest shear coefficient of any cut is 0.4 pC/N in size, with the field along a, and the shear in the plane normal to the field. The crystal isn't polar, so an equal pressure on all sides gives no polarisation.", "No total e here reaches 0.1 C/m², and two programs' values can differ by 0.02 C/m², so e and the figures that follow from it are rough."]}, "run_times": {"this_property": ["r²SCAN DFPT Γ-point phonons, permittivity and Born charges with their ground state (40 atoms, 3×3×3 k-mesh, further k-points of its own for the field's response): 11 min on 16 vCPUs (Intel Xeon).", "r²SCAN single point with Berry-phase polarisation (40 atoms, 3×3×3 k-mesh): 80 s on 4 vCPUs (Intel Xeon).", "r²SCAN single point with Berry-phase polarisation, 6 runs (40 atoms, 3×3×3 k-mesh): 20 to 43 s each on 16 vCPUs, summing to 3.3 min.", "Together these used 3.9 vCPU-hours."]}}